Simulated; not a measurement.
{"formula": "CsPtOsO6", "space_group": "Imma", "property": "relaxed structure and formation energy", "method": {"name": "r²SCAN", "program": "our DFT code", "known_error": "On oxides and halides in our tests, it missed measured formation enthalpies by 0.07 eV per atom and volumes by 1% on average. Its competing phases and elements may have used any of our builds. Put on one zero, their energies agreed within 0.13 meV per atom in nine of ten, but about one magnetic run in fifty ended in another state."}, "notes": ["A learned potential took the relaxation's first steps, and DFT finished it. No distortion of lower symmetry was looked for, except any that an order of spins or orbitals brings, so the crystal may be unstable against one.", "The values with spin–orbit coupling rest on a further run, with no atom moved and the spins started along c. All the others leave it out. In our tests on six compounds, our DFT code and VASP differed by 0.01 eV per atom on average in the coupling's effect on the formation energy.", "The hull is built from a list of measured and predicted phases of these elements, in the same method. Most of those were relaxed by a learned potential and then loosely by DFT, which in a few left the potential's cell as it was.", "In our tests the cohesive energies of 22 transition metals missed by 0.4 eV per atom on average, and a compound carries its elements' errors in proportion.", "The states at the Fermi level are averaged over about 0.1 eV.", "A label such as O1 counts that element's sites, in the structure's order.", "The formation energy is relative to bcc Cs, fcc Pt, hcp Os and O₂ molecules.", "Our list of phases has no other structure of this formula, so none was compared.", "Without a U, r²SCAN can turn an insulating oxide or halide with moments into a metal.", "r²SCAN can give a metal moments that are too large, or that the real one lacks, and can choose the wrong order."], "caution": "Some of these results are doubtful; see the notes after them.", "values": {"formation_energy_eV_per_atom": -1.11, "energy_above_hull_meV_per_atom": 29, "cohesive_energy_eV_per_atom": 4.61, "band_gap_eV": 0.0, "states_at_fermi_level_per_eV_per_atom": 0.38, "unenhanced_sommerfeld_coefficient_mJ_per_K2_per_mol_of_atoms": 0.89, "density_g_per_cm3": 7.83, "volume_Å3_per_atom": 14.47, "magnetic_order": "ferromagnetic", "kind_of_order_is_decided_in_this_method": false, "net_moment_μB_per_formula_unit": 0.52, "formation_energy_with_spin_orbit_eV_per_atom": -1.123, "band_gap_with_spin_orbit_eV": 0.0, "dimensions_of_bonding": 3, "is_polar": false, "nearest_neighbours_Å": {"Os–O": 1.87, "Pt–O": 1.96, "Cs–O": 3.03}, "neighbours": {"Cs": "10 O at 3.03 to 3.50 Å [8 more O at 3.64 to 3.75 Å]", "Pt": "6 O (2 at 1.96 and 4 at 2.00 Å) [PtO₆ octahedron, angles 83 to 97°]", "Os": "6 O (4 at 1.87 and 2 at 1.88 Å) [OsO₆ octahedron]", "O1": "2 Pt at 1.96 Å (130° apart) and 1 Cs at 3.03 Å", "O2": "2 Os at 1.88 Å (150° apart) and 1 Cs at 3.23 Å", "O3": "1 Os at 1.87 Å, 1 Pt at 2.00 Å (Os–O–Pt 136°) and 2 Cs at 3.09 and 3.50 Å"}, "shortest_distances_of_other_pairs_Å": {"Pt–Pt": 3.56, "Pt–Os": 3.58, "Os–Os": 3.62}, "lowest_mixture_of_other_formulas": [{"formula": "CsOsO4", "space_group": "Pnma", "share_of_atoms": 0.667, "formation_energy_eV_per_atom": -1.395, "structure_is_by_analogy": true}, {"formula": "PtO2", "space_group": "Pnnm", "share_of_atoms": 0.333, "formation_energy_eV_per_atom": -0.625, "structure_is_from": "the Materials Project"}], "energy_above_that_mixture_meV_per_atom": 29}, "structure": {"cell": {"a": 7.111, "b": 7.249, "c": 10.104}, "sites": [["Cs", "4e", 0, 0.25, 0.6325], ["Pt", "4c", 0.25, 0.25, 0.25], ["Os", "4a", 0, 0, 0], ["O", "4e", 0, 0.25, 0.3323], ["O", "4e", 0, 0.25, 0.9518], ["O", "16j", 0.1864, 0.0445, 0.1264]], "relaxed_in": "r²SCAN", "before_relaxation": {"source": "a calculated one from the Alexandria database", "space_group": "Imma", "cell": {"a": 7.213, "b": 7.344, "c": 10.257}, "sites": [["Cs", "4e", 0, 0.25, 0.6312], ["Pt", "4c", 0.25, 0.25, 0.25], ["Os", "4a", 0, 0, 0], ["O", "4e", 0, 0.25, 0.3324], ["O", "4e", 0, 0.25, 0.952], ["O", "16j", 0.1868, 0.0438, 0.1262]]}}, "notes_on_the_results": {"notes": ["Through its 6 O, Pt shares corners with 2 Pt (Pt–O–Pt 130°) and 4 Os. Through its 6 O, Os shares corners with 4 Pt and 2 Os (Os–O–Os 150°). That count leaves out Cs.", "The magnetic order is undecided, since the lowest states are too close to rank with confidence.", "Its states at the Fermi level have no value with spin–orbit coupling, since the ground state and the further runs with it and without it don't all have the same net moment, which may or may not be the coupling's doing."]}, "run_times": {"relaxation_and_ground_state": ["The learned potential PET-MAD, first guess at the structure, which DFT may not use (18 atoms): 10 s on 4 vCPUs (Intel Xeon).", "Our DFT code, r²SCAN single point, 2 runs (18 atoms): 22 s (5×5×5 k-mesh, light settings) and 35 s (48 k-points, spin-polarised) on 4 vCPUs (Intel Xeon).", "Our DFT code, r²SCAN single point, 13 runs (spin-polarised): from 8 s (18 atoms, 5×5×5 k-mesh, light settings) to 1.8 min (36 atoms, 192 k-points) on 16 vCPUs, summing to 6.9 min.", "Our DFT code, r²SCAN relaxation (18 atoms, 144 k-points, spin-polarised, 6 steps): 16 s on 16 vCPUs (AMD EPYC).", "Our DFT code, r²SCAN single point with band energies (18 atoms, 384 k-points, bands at 153 k-points, spin-polarised): 37 s on 16 vCPUs (Intel Xeon).", "Our DFT code, r²SCAN single point with density of states (18 atoms, 4×4×4 k-mesh, 8×8×8 k-mesh for the density of states, spin-polarised): 27 s on 16 vCPUs (Intel Xeon).", "Our DFT code, r²SCAN+SOC single point with density of states (18 atoms, 4×4×4 k-mesh, 8×8×8 k-mesh for the density of states): 60 s on 16 vCPUs (Intel Xeon).", "Together these used 2.5 vCPU-hours."]}}